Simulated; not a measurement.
{"title": "XeF₂ breaking its Xe–F bond, on bare Rh(111)", "sort": "an etchant's dissociation", "process": "chemical etching, by neutral molecules or atoms in a vacuum, with no ions, light or solvent", "equation": "the surface + XeF₂(g) → F (on 3 Rh) + XeF (on 1 Rh)", "notation": "A star marks an atom that is bound to the rest of the solid, a dot a dangling bond, and (g) one molecule or atom in the gas.", "surface": "bare Rh(111).", "molecules": ["XeF₂, xenon difluoride"], "series": [{"series": "A molecule breaks one of its bonds on a bare surface (the surface: bare Rh(111))", "what_changes": "the etchant", "here": "XeF₂"}, {"series": "A molecule breaks one of its bonds on a bare surface (the etchant: XeF₂)", "what_changes": "the surface and its site", "here": "bare Rh(111)"}], "method": {"slab": "The slab was cut from the bulk crystal, with 4 atomic layers. The lowest 2 are held at the bulk's places. For this record DFT relaxed all but the 32 held atoms of the slab's 64 (Rh₆₄), in a periodic cell of 10.71 by 10.71 Å at 120° (0.99 nm²) that is 27.5 Å high.", "dft": "Plane-wave PAW DFT, with a cutoff of 570 eV (around which the plane waves fade out), a 3×3 mesh of k-points centred on Γ, Gaussian smearing of 0.2 eV and a dipole correction. Each gas is one molecule in a box, at the same cutoff. Structures were converged on r²SCAN+rVV10's own forces, to 0.03 eV/Å unless a doubt says otherwise, by our optimiser, in which a learned potential only chooses the next point. Each energy is then a single point with a search for lower electronic states, magnetic ones included. That search keeps the metal's magnetic order. The values in rev-vdW-DF2 and RPBE are such single points on r²SCAN+rVV10's structures, and not those methods' own minima or saddles. RPBE has no dispersion term, so can put a state that dispersion binds, as it does a large adsorbed molecule, far too high.", "search": "Paths were searched with the potential PET-MAD (PET-MAD-S 1.6, learned from r²SCAN without spin), with D3(BJ) added. From 1 choice of reacting atoms it relaxed 80 poses with the bonds half made, tried to climb from 16 of them to saddles, and drove the bonds from 10 other starts, and found 10 paths, repeats included. One of the lowest paths was then tried in DFT. A lower path, or another reaction altogether, may exist. Any barrier between the gas and the path's start wasn't searched for in DFT. Beside those counts, a second search from 40 new starts, with another learned potential, offered DFT no further path. The lowest product was sought from poses of the whole gas, and then by 404 relaxations in another learned potential, with the fragments set down at random sites or as in like cases' products. DFT relaxed 4 of the forms that those searches gave. The times that are listed leave out those searches' runs on the potentials.", "zero_point_terms": "They are harmonic, from the vibrations of 4 atoms at and around the reacting bonds, with all the others held.", "warnings": "The optimiser's points go through the program's interface for dynamics, which can warn of a trajectory's energy whenever the search jumps to an unrelated structure. A real change of electronic state at a given structure shows against its single point, and is then listed as a doubt."}, "known_errors": ["This sort of step hasn't been checked against measurements. Where 17 saddles from the same search were set against experiments, mostly for small molecules on silicon and metals, r²SCAN+rVV10's energy from the gas was off by 0.38 eV on average (70% of their mean size), and too low in 16. In a related check of 14 measured bonds of H, O, Cl and I atoms to metals, r²SCAN+rVV10 overbound by a mean 12% (28% in the four with a halogen), where RPBE erred by 5%.", "In a random 44 steps with a whole barrier, a harder search from another seed moved that by a mean 0.04 eV (3%), and lowered no highest saddle by over 0.05 eV, but in two it found only a barrier 0.3 or 0.5 eV (5 or 48%) higher. Of eight with a partial or stray path, it lowered one by 1.05 eV (75% of those barriers' mean). Of 11 with no barrier, it gave a saddle in one. ", "Energies are electronic ones, extrapolated to no smearing, with no zero-point, thermal or entropy terms and no spin–orbit coupling. They hold for this slab and coverage, and the slab's size wasn't varied for this case."], "doubts": ["Some of these results are doubtful; see the notes after them."], "reacting_bonds": {"mechanism_searched": "One Xe–F bond parts. The halves were drawn towards open atoms of the surface, but are free to end anywhere, or to part further.", "site_and_mechanism": "with only F drawn to Rh", "bonds_to_break": ["F66–Xe65"], "pairs_that_the_search_drew_together": ["Rh49–F66"]}, "outcome": "No barrier was found along this path. DFT followed it downhill to the reacted state. It starts 0.19 eV below the reactants apart, with the gas's nearest atom 3.5 Å from one of the surface's.", "values": [{"quantity": "barrier from the path's start to its end", "definition": "No saddle was found, in r²SCAN+rVV10. The other methods didn't test that.", "eV": {"r²SCAN+rVV10": 0.0}}, {"quantity": "reaction energy", "definition": "The energy of the path's end less that of the reactants apart. It's negative where the step releases energy. The product is the minimum in which this path ends, and may not be the lowest.", "eV": {"r²SCAN+rVV10": -2.27, "rev-vdW-DF2": -1.85, "RPBE": -1.13}, "agreement": "The slab's 2 methods with dispersion agree on the sign, and span 0.42 eV, or 19% of r²SCAN+rVV10's value. RPBE, without dispersion, has the same sign as r²SCAN+rVV10.", "zero_point_term_to_add_eV": {"r²SCAN+rVV10": -0.01}}], "notes": ["A separate search over sites and conformers found no product of this equation alone that lies more than 0.05 eV below this path's.", "In rev-vdW-DF2 the atoms' moments differ much from r²SCAN+rVV10's in the surface before the step and the path's end.", "In RPBE the atoms' moments differ much from r²SCAN+rVV10's in the surface before the step and the path's end."], "states": {"about": "All of these are r²SCAN+rVV10's, unless a key names another method. An atom's number is its place in the cell, and a bonded neighbour is any atom within about 1.3 times the sum of the covalent radii, which at a saddle can be a mere contact. Energies count from the surface before the step, with any arriving gas far away. Atoms' moments are Hirshfeld's. Where a molecule has no bound empty level, its LUMO is a state of its box. A d band's centre is taken from 10 eV below the Fermi level to 5 eV above. The dipole is the whole cell's, and is positive where its positive end is on top.", "in_order": [{"state": "the surface before the step", "is": "a minimum", "bonded_neighbours_Å": {"Rh49": "9 Rh at 2.66 to 2.68"}, "bader_charges_e": {"Rh49": -0.05}, "moments_muB": {"cell": 0.5, "Rh49": -0.46}, "work_function_eV": 5.22, "d_band_centres_from_the_fermi_level_eV": {"Rh49": -1.95}, "cell's_moment_by_method_muB": {"r²SCAN+rVV10": 0.5, "rev-vdW-DF2": 0.0, "RPBE": 0.0}, "dipole_e_Å": 0.01}, {"state": "the arriving gas", "is": "a molecule of XeF₂", "lengths_Å": {"F66–Xe65": 1.99}, "bonded_neighbours_Å": {"Xe65": "F66 1.99, F67 1.99", "F66": "Xe65 1.99"}, "bader_charges_e": {"Xe65": 1.21, "F66": -0.6}, "homo_lumo_gap_eV": {"r²SCAN+rVV10": 4.71}}, {"state": "the path's start", "is": "no minimum, but the point from which DFT's free relaxation began, as the potential's search placed it", "energy_eV": -0.19, "lengths_Å": {"F66–Xe65": 2.01, "Rh49–F66": 3.51}}, {"state": "the path's end", "is": "a minimum", "energy_eV": -2.27, "lengths_Å": {"F66–Xe65": 4.13, "Rh49–F66": 2.21}, "bonded_neighbours_Å": {"Rh49": "F66 2.21, 9 Rh at 2.60 to 2.73", "Xe65": "F67 2.19, Rh52 2.68", "F66": "Rh49 2.21, Rh54 2.22, Rh50 2.23"}, "bader_charges_e": {"Rh49": 0.14, "Xe65": 0.47, "F66": -0.64, "sum over the atoms from the gas": -0.78}, "moments_muB": {"cell": 1.21, "Rh49": -0.32, "Xe65": 0.01, "F66": -0.03}, "work_function_eV": 6.86, "dipole_e_Å": -0.9, "other_bonds_since_the_reactants": "Rh50–F66, Rh52–Xe65 and Rh54–F66 formed"}]}, "structures": {"about": "Positions in Å of the reacting groups and the atoms that hold them, with the vacuum along +z. The minima and saddles are r²SCAN+rVV10's. The slab is periodic in its plane, so two bonded atoms may be printed a cell apart.", "the path's start": "Rh49 0.00 6.19 12.51; Rh50 -1.34 8.51 12.51; Rh52 1.34 3.87 12.50; Rh54 1.34 8.51 12.50; Xe65 -0.82 6.76 17.89; F66 -0.83 6.72 15.88; F67 -0.80 6.80 19.89", "the path's end": "Rh49 -0.01 6.17 12.50; Rh50 -1.37 8.52 12.51; Rh52 1.34 3.86 12.56; Rh54 1.37 8.52 12.51; Xe65 1.35 3.99 15.23; F66 0.01 7.72 14.07; F67 1.36 4.06 17.42"}, "notes_on_the_results": {"doubts": ["In r²SCAN+rVV10 this slab is slightly lower with weak magnetic moments, which are probably an artefact of the functional."]}, "run_times": ["search for the step's paths with the learned potential PET-MAD and D3(BJ) (67 atoms): 556 s on 16 vCPUs (AMD EPYC).", "starts for a second search with the learned potential PET-MAD and D3(BJ) (67 atoms): 255 s on 8 vCPUs (AMD EPYC).", "searches for saddles and their ends with a learned potential, and not DFT (67 atoms): 23 s on one shared H100.", "r²SCAN+rVV10 relaxation, with the learned potential PET-MAD choosing the steps (64 atoms): 323 s on 16 vCPUs (Intel Xeon Platinum 8488C).", "r²SCAN+rVV10 single point, with a search for lower electronic states (64 atoms): 6,899 s on 16 vCPUs (Intel Xeon).", "r²SCAN+rVV10 relaxation, with the learned potential PET-MAD choosing the steps, 5 runs (64 to 67 atoms): 374 to 1,733 s each on 32 vCPUs (AMD EPYC, AMD EPYC 9755, Intel Xeon 6975P-C, Intel Xeon Platinum 8488C).", "r²SCAN+rVV10 single point, with a search for lower electronic states, 7 runs (64 to 67 atoms): 371 to 559 s each on 32 vCPUs (AMD EPYC, AMD EPYC 9755, Intel Xeon, Intel Xeon 6975P-C).", "r²SCAN+rVV10 relaxation of a molecule in the DFT code, with the learned potential PET-MAD choosing the steps (3 atoms): 23 s on 8 vCPUs (AMD EPYC).", "r²SCAN+rVV10 single point of a molecule in the DFT code, with a search for lower electronic states (3 atoms): 21 s on 8 vCPUs (AMD EPYC).", "r²SCAN+rVV10 search for saddles and their ends in the DFT code, with the learned potential PET-MAD choosing the steps (67 atoms): 3,388 s on 32 vCPUs (Intel Xeon).", "rev-vdW-DF2 single point of a molecule in the DFT code, with a search for lower electronic states (3 atoms): 26 s on 8 vCPUs (Intel Xeon).", "RPBE single point of a molecule in the DFT code, with a search for lower electronic states (3 atoms): 15 s on 8 vCPUs (Intel Xeon).", "rev-vdW-DF2 single point, with a search for lower electronic states, 2 runs (64 to 67 atoms): 159 to 749 s each on 32 vCPUs (AMD EPYC, Intel Xeon).", "RPBE single point, with a search for lower electronic states, 2 runs (64 to 67 atoms): 232 to 364 s each on 32 vCPUs (Intel Xeon).", "r²SCAN+rVV10 force constants by finite differences in the DFT code, 2 runs (64 to 67 atoms): 554 to 1,210 s each on 32 vCPUs (AMD EPYC).", "r²SCAN+rVV10 force constants by finite differences in the DFT code (3 atoms): 111 s on 8 vCPUs (Intel Xeon)."]}